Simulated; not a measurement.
{"formula": "KLiPdF6", "space_group": "P312", "property": "effective masses", "method": {"name": "r²SCAN without spin–orbit coupling or phonons, as the bare bands' conductivity masses, averaged over each edge's carriers at 300 K", "program": "The DFT code and BoltzTraP2 26.3.1"}, "notes": ["A carrier's mass is the harmonic mean over directions.", "The distance to the next band is the least at one k-point, among the states within 0.1 eV of the edge.", "Coordinates of k are in the reciprocal axes of the conventional cell.", "The remaining notes are on the crystal's structure and ground state.", "In our tests on compounds of Rh, Ir, Pd, Pt or Au with oxygen or a halogen, the gap in r²SCAN was typically 30 to 50% narrower than HSE06's, which may itself be too wide."], "caution": "Some of these results are doubtful; see the notes after them.", "values": {"electron_mass_mₑ": 20, "electron_masses_by_direction_mₑ": {"in the ab plane": 18, "along c": 23}, "electron_density_of_states_mass_mₑ": 23, "effective_density_of_conduction_states_at_300_K_per_cm3": 2.7e+21, "conduction_bottom_at": "near k = (0.64, −0.32, 0.23)", "distance_to_the_next_conduction_band_eV": 0.01, "hole_mass_mₑ": 20, "hole_masses_by_direction_mₑ": {"in the ab plane": 17, "along c": 30}, "hole_density_of_states_mass_mₑ": 24, "effective_density_of_valence_states_at_300_K_per_cm3": 3e+21, "valence_top_at": "M", "distance_to_the_next_valence_band_eV": 0.0}, "structure": {"cell": {"a": 5.183, "c": 5.829}, "sites": [["K", "1a", 0, 0, 0], ["Li", "1d", "1/3", "2/3", 0.5], ["Pd", "1f", "2/3", "1/3", 0.5], ["F", "6l", 0.3709, 0.0174, 0.6845]], "relaxed_in": "r²SCAN", "starting_structure": "a calculated one from the Alexandria database"}, "ground_state": {"method": "r²SCAN", "program": "dft", "energy_above_hull_meV_per_atom": 15, "magnetic_order": "none"}, "notes_on_the_results": {"on_the_method": {"known_error": "We have no test on bands as narrow as its electrons' and holes', whose masses depend strongly on the functional, and whose real carriers often hop as small polarons."}}, "run_times": {"this_property": ["r²SCAN single point with band energies, 3 runs (9 atoms, 81 k-points): from 6 s (bands at 1 k-point) to 26 s (bands at 121 k-points) on 4 vCPUs (Intel Xeon), summing to 43 s.", "r²SCAN single point with band energies, 2 runs (9 atoms, 81 k-points, bands at 320 k-points): 9 to 16 s each on 16 vCPUs.", "BoltzTraP2, band interpolation and Boltzmann transport (9 atoms, 5 bands, 136 irreducible k-points): 4 s on 4 vCPUs (AMD EPYC).", "Together these used 9.8 vCPU-minutes."]}}